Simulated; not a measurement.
{"formula": "Ti3SiN4", "space_group": "Pm-3m", "property": "surface energy and work function", "of": {"face": "(1 1 1)", "terminations": ["4 N, with Ti3Si at 1.22 Å beneath it as cut", "Ti3Si, with 4 N at 1.22 Å beneath it as cut"]}, "method": {"name": "r²SCAN on a slab", "program": "dft", "known_error": "In our r²SCAN tests, work functions were 0.2 eV too low on average and up to 0.7 (37 faces of 16 crystals), and five elements' mean surface energies within 21% of measurement; compounds' are untested."}, "notes": ["The surface stress is rough: in our test on one face of a metal, it went from 0.8 to 1.9 N/m with the mesh and the thickness.", "The cut breaks 29.1 Ti–N (2.11 Å), 19.4 Ti–Si (2.99 Å), 19.4 Ti–Ti (2.99 Å) and 9.7 Si–N (2.11 Å) bonds per nm², for the two new faces together.", "The slab's two sides differ, so its energy and stress are their means, and any pair of numbers is in the order of the terminations.", "The slab is bare and stoichiometric. A learned potential (PET-OMat) chose its cut and starting positions, from which r²SCAN relaxed it, with its middle held. A reconstruction may have been missed, and no other thickness was tried."], "caution": "Some of these results are doubtful; see the notes after them.", "structure": {"cell": {"a": 4.228}, "sites": [["Ti", "3c", 0, 0.5, 0.5], ["Si", "1a", 0, 0, 0], ["N", "1b", 0.5, 0.5, 0.5], ["N", "3d", 0.5, 0, 0]], "relaxed_in": "r²SCAN", "starting_structure": "an ordered model of a disordered alloy, made by putting other elements into a structure from the Materials Project or the Crystallography Open Database and relaxing it with the learned potential PET-OMat", "slab": {"atoms": 48, "thickness_A": 14.6, "surface_cell": {"a": 5.98, "b": 5.98, "gamma": 120.0}}}, "values": {"mean_surface_energy_J_per_m2": null, "work_function_eV": [4.83, 4.36], "mean_tensile_surface_stress_averaged_over_directions_N_per_m": 0.3, "outer_atoms_move_out_from_slab_middle_A": [{"N": -0.24}, {"Ti": -0.18, "Si": 0.67}]}, "ground_state": {"method": "r²SCAN", "program": "dft", "energy_above_hull_meV_per_atom": 467, "magnetic_order": "antiferromagnetic", "kind_of_order_is_decided_in_this_method": false}, "notes_on_the_results": {"notes": ["Relaxed in a learned potential, the crystal would itself distort in this face's cell. That may have lowered the surface energy by up to 0.63 J/m², so it isn't given as a value. The slab's free planes may have distorted too, so its other values are less sure.", "Relaxing moves Si atoms by up to 1.1 Å, so the values are of a face that has rearranged, and may no longer end as it was cut.", "The slab loses the crystal's weak moments, of up to 0.13 μB, so its energy is counted from the crystal without them. A run of one of its faces passed through a lower state, so a slab with moments may be lower.", "The atoms of so soft a crystal can stay where the learned potential left them, with forces under the limit, so the outer atoms' moves are unsure.", "Another cut of this face, which the learned potential puts about as low or lower, wasn't calculated to the end or failed a check.", "The remaining notes are on the crystal's structure and ground state.", "The magnetic order is undecided, since the lowest states are too close to rank with confidence. Only some starts reach its moments, and DFT often gives such a metal moments that the real one lacks, so this one's may not be real."]}, "run_times": {"this_property": ["The learned potential PET-OMat, first guess at the structure, which DFT may not use (16 atoms): 9 s on 4 vCPUs (AMD EPYC).", "The learned potential PET-OMat, screening and relaxations of candidate slabs, 4 runs: from 1.9 min (at most 96 atoms, 1 face) to 2.9 min (at most 96 atoms, 5 faces) on 16 vCPUs (Intel Xeon), summing to 9.6 min.", "r²SCAN relaxation in a fixed cell, 5 runs (48 atoms, 49 k-points, spin-polarised, cell with vacuum): from 88 s (7 steps) to 4.1 min (6 steps) on 16 vCPUs (AMD EPYC), summing to 13 min.", "r²SCAN single point, 6 runs: from 14 s (16 atoms, 1,600 k-points) to 2.1 min (48 atoms, 100 k-points, spin-polarised, cell with vacuum) on 16 vCPUs (AMD EPYC), summing to 6.3 min.", "r²SCAN single point (16 atoms, 1,400 k-points): 68 s on 4 vCPUs (AMD EPYC).", "r²SCAN relaxation in a fixed cell, unfinished (96 atoms, 25 k-points, spin-polarised, cell with vacuum): 10 h on 16 vCPUs (AMD EPYC).", "Together these used 172 vCPU-hours.", "These runs were for 4 cuts of its faces together."]}}